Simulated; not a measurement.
{"formula": "Gd2Zn(SO4)2(TeO3)2", "space_group": "P-1", "property": "pair of antisites", "of": {"defect": "Gd and Zn on each other's sites", "charge": 0}, "method": {"name": "r²SCAN supercell, relaxed in a fixed cell", "program": "dft", "known_error": "It wasn't checked against measurement; in our tests larger cells changed it by up to 0.52 eV, and may change it by more where the two atoms aren't neighbours or leave their sites."}, "notes": ["Two nearby atoms of unlike elements, from among Gd, Te and Zn, were exchanged in a ferromagnetic supercell of 105 atoms that repeats every 10.9 Å, and all atoms were relaxed in the fixed cell.", "Only the neutral defect was calculated, though in a crystal with a gap a charged one may cost less.", "The values leave out spin–orbit coupling.", "The remaining notes are on the crystal's structure and ground state.", "The gap in r²SCAN is typically 20 to 30% too narrow, by our tests.", "With spin–orbit coupling a gap in r²SCAN is usually too narrow, so it needn't be nearer the real one than the gap without.", "r²SCAN can choose the wrong magnetic order, or give one to a crystal that really has none."], "caution": "The crystal's structure or ground state is in some doubt; see the notes after the results.", "values": {"energy_to_exchange_two_nearby_atoms_eV": 2.26}, "structure": {"cell": {"a": 5.286, "b": 7.879, "c": 8.147, "alpha": 64.13, "beta": 73.21, "gamma": 85.59}, "sites": [["Gd", "2i", 0.0813, 0.2516, 0.5167], ["Zn", "1a", 0, 0, 0], ["Te", "2i", 0.4837, 0.7293, 0.1587], ["S", "2i", 0.2363, 0.7526, 0.7522], ["O", "2i", 0.1057, 0.5912, 0.7567], ["O", "2i", 0.1281, 0.7721, 0.9303], ["O", "2i", 0.1798, 0.9218, 0.589], ["O", "2i", 0.2503, 0.924, 0.1638], ["O", "2i", 0.253, 0.5627, 0.3921], ["O", "2i", 0.2801, 0.1923, 0.7512], ["O", "2i", 0.4764, 0.2688, 0.281]], "relaxed_in": "r²SCAN", "starting_structure": "a calculated one from the Materials Project"}, "ground_state": {"method": "r²SCAN", "program": "dft", "energy_above_hull_meV_per_atom": 0, "magnetic_order": "ferromagnetic", "kind_of_order_is_decided_in_this_method": false}, "notes_on_the_results": {"notes": ["The cheapest pair is Gd–Zn (3.46 Å), whose exchange takes 2.26 eV.", "The mean distance to the atoms that were nearest to each site goes from 2.42 to 2.50 Å with Zn on Gd's site (8 O, which end at 1.95 to 3.31 Å) and from 2.09 to 2.30 Å with Gd on Zn's site (6 O, which end at 2.16 to 2.39 Å). Those atoms are each site's nearest before the swap, and needn't be so afterwards. The distances that shorten by 0.4 Å or more, to under 3.6 Å, are 1 Gd–O from 3.52 to 2.64 Å, 1 Gd–Zn from 3.85 to 3.42 Å, 1 Te–Zn from 3.91 to 3.45 Å, 1 O–Zn from 3.80 to 3.38 Å, 1 O–O from 3.24 to 2.79 Å and 1 O–O from 3.91 to 3.49 Å. In all, 1 Zn and 1 O move by 0.6 to 0.7 Å.", "The exchanged atoms' moments: Gd +6.8 μB, against +6.9 on its own site. Each is counted in a sphere whose size follows the atom's shortest bond, so part of a change can come from that. The crystal's gap in r²SCAN is 4.35 eV, and the swap leaves no level deep in it, and no free electrons or holes.", "A learned potential (PET-OMat) gave DFT its first guesses. It also pushed the atoms around this pair to look for other minima, and the lowest that it reached in that way led DFT to the same energy as another starting structure. Also relaxed: Gd–Te (3.41 Å), 0.12 eV higher; Gd–Te (3.91 Å), 0.45 eV higher. Further pairs were relaxed only with that potential, which puts Te–Zn (3.38 Å) and Te–Zn (3.18 Å) higher, though it can misrank them.", "The remaining notes are on the crystal's structure and ground state.", "The magnetic order is undecided, since the lowest states are too close to rank with confidence."]}, "run_times": {"this_property": ["The learned potential PET-OMat, relaxations of a supercell with an antisite pair (105 atoms, 5 defect positions): 2.5 min on 16 vCPUs (Intel Xeon).", "r²SCAN relaxation in a fixed cell, 6 runs (105 atoms, 4 k-points, spin-polarised): from 55 s (7 steps) to 9.0 min (8 steps) on 16 vCPUs, summing to 19 min.", "r²SCAN single point, 8 runs (spin-polarised): from 17 s (21 atoms, 60 k-points) to 4.9 min (105 atoms, 12 k-points) on 16 vCPUs, summing to 13 min.", "r²SCAN single point (21 atoms, 20 k-points, spin-polarised): 52 s on 4 vCPUs (Intel Xeon).", "Together these used 9.4 vCPU-hours.", "Its runs, timed or not, include those on the perfect crystal."]}}